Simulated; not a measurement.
{"material": "amorphous C₆₉N₁₃Si₁₁O₇ at 3.003 g/cm³", "nominal_atomic_percent": {"C": 69.0, "N": 13.0, "O": 7.0, "Si": 11.0}, "how_its_cells_were_made": "Learned potentials (NEPs) cooled 6 melts of about 101 atoms (starting temperature 4800 to 5500 K) at 11 to 710 K/ps, at the stated density. Of several coolings of each, the amorphous one of lowest energy was annealed by the learned potential PET-MAD. The amorphous ones were 5 from NEP89. VASP, in r²SCAN+rVV10 without spin, then relaxed each glass's atoms at 0 K. Springs hindered gas molecules from forming while it was hot, and O from bonding to C or H. The density is an input. So fast a quench leaves far more dangling bonds than a real film has, and the composition may really crystallise or unmix.", "caution": "Some of these results are doubtful; see the notes after them.", "remarks": ["Some of these results are doubtful; see the notes after them."], "cell": "Number 3 of 5. One cell's values scatter about the glass's.", "atoms_in_the_cell": {"C": 67, "N": 12, "O": 7, "Si": 11}, "structure": {"method": "A learned potential's quench, last relaxed in r²SCAN+rVV10 by our DFT code.", "cubic_cell_side_angstrom": 9.168, "positions_angstrom": {"C": [[7.62, 1.71, 0.84], [6.74, 6.38, 0.5], [6.5, 8.0, 0.41], [9.03, 7.54, 7.44], [2.68, 1.12, 1.28], [5.59, 1.97, 4.46], [0.87, 0.29, 8.6], [0.57, 9.16, 0.75], [6.47, 4.23, 1.63], [7.9, 1.44, 6.37], [6.9, 8.97, 8.41], [8.53, 6.31, 5.49], [8.07, 5.04, 5.26], [7.71, 1.99, 7.65], [8.97, 8.82, 5.04], [7.73, 8.32, 7.22], [8.11, 0.12, 6.15], [6.9, 5.61, 1.7], [4.37, 1.92, 8.88], [8.06, 8.26, 2.34], [4.85, 1.86, 1.97], [6.29, 5.66, 8.52], [5.89, 7.63, 5.44], [9.11, 2.16, 4.42], [4.61, 7.5, 1.61], [5.42, 6.36, 5.19], [4.96, 2.1, 7.57], [0.08, 6.45, 6.69], [5.76, 4.3, 8.53], [4.41, 8.25, 8.39], [6.19, 6.26, 7.28], [5.03, 7.82, 0.31], [5.8, 3.66, 0.57], [5.48, 0.93, 5.35], [5.79, 5.47, 6.21], [8.63, 3.8, 8.89], [8.07, 7.17, 3.32], [8.14, 3.36, 7.66], [5.57, 4.08, 6.19], [8.54, 2.87, 0.87], [1.27, 0.45, 3.13], [8.51, 7.42, 4.6], [4.74, 8.6, 3.63], [6.46, 3.98, 3.92], [3.62, 0.37, 3.38], [3.7, 1.16, 2.24], [5.51, 8.78, 4.81], [8.4, 3.79, 6.16], [6.43, 3.38, 2.74], [7.47, 5.96, 3.0], [7.11, 1.0, 2.1], [3.14, 1.36, 9.12], [5.37, 3.5, 7.4], [2.36, 0.01, 3.91], [5.04, 2.49, 0.77], [6.37, 7.67, 6.81], [5.97, 1.97, 2.91], [9.14, 0.7, 3.84], [5.23, 0.98, 6.78], [7.35, 5.02, 4.06], [1.04, 8.41, 7.62], [5.51, 3.41, 4.87], [7.37, 1.19, 8.76], [6.66, 8.64, 1.77], [8.27, 2.46, 5.45], [5.51, 8.85, 7.54], [1.41, 0.64, 1.73]], "N": [[0.24, 4.96, 9.01], [8.09, 0.38, 2.94], [3.55, 6.87, 2.07], [5.45, 8.13, 2.47], [9.05, 7.97, 1.23], [4.28, 6.01, 4.5], [1.17, 5.53, 2.21], [0.11, 2.96, 1.94], [1.76, 3.31, 7.49], [0.95, 3.12, 4.31], [1.19, 5.6, 6.67], [3.05, 4.07, 2.82]], "O": [[2.99, 4.51, 0.3], [2.18, 1.19, 6.3], [2.81, 4.33, 5.47], [2.96, 7.79, 6.16], [1.98, 6.55, 4.39], [3.33, 5.93, 7.45], [1.93, 6.7, 0.08]], "Si": [[2.71, 6.06, 5.83], [2.74, 7.52, 7.95], [3.9, 4.28, 4.22], [1.9, 1.67, 7.86], [1.21, 3.89, 2.78], [1.87, 4.85, 8.27], [0.46, 6.33, 0.88], [1.66, 8.9, 5.79], [2.8, 5.34, 1.67], [3.27, 7.33, 3.73], [1.15, 3.85, 5.95]]}}, "density": {"method": "It's an input.", "g_per_cm3": 3.0}, "pressure": {"method": "The static pressure at that density, in r²SCAN+rVV10 by our DFT code.", "known_error": "It was within 1.5 GPa of VASP's in 19 films. It depends on the quench, and isn't a prediction of a deposited film's stress.", "gpa": 9.6}, "thermal_conductivity": {"method": "Calculated by the harmonic theory of Allen and Feldman, in r²SCAN+rVV10 without spin, by our plane-wave PAW DFT code. That relaxed the cell's atoms again at its volume, to 0.003 eV/Å, and found its force constants by perturbation theory, at 500 eV and the k-point (¼, ¼, ¼). They were interpolated to 4×4×4 wavevectors. The long-ranged forces of the Born charges are left out in this cell, where the filled and empty levels at that k-point, which may be a defect's, lie within 0.5 eV, and the levels there are smeared by 0.05 eV. A mode's diffusivity sums its couplings to the others by the heat flux, and we gave that sum's delta function a Gaussian's standard deviation of 2.6 meV, which is four spacings of the lower half of the modes. The modes have Bose–Einstein statistics, and the structure is frozen at every temperature. Anharmonicity, the long free paths of sound waves, any electrons' heat and a film's interfaces are left out.", "known_error": "It failed its check, and can read far too low. For 17 films of silicon nitride, silicon and carbon at room temperature, it gave a median 0.7 of the measured value, and 0.4 to 1.0 for eight in ten. It told them apart no better than one constant does. Hydrogenated silicon came out at a third of the measured value, and a bulk diamond-like carbon at under a tenth. Three carbon films read 0.8 to 1.5 at room temperature, and 0.4 to 0.9 at 100 K.", "cautions": ["Some of these results are doubtful; see the notes after them."], "at_300_k_w_per_m_k": 1.73, "along_x_y_and_z_at_300_k_w_per_m_k": [1.12, 1.9, 2.16], "by_temperature_w_per_m_k": {"100 K": 0.437, "150 K": 0.801, "200 K": 1.15, "250 K": 1.47, "300 K": 1.73, "400 K": 2.11, "500 K": 2.37, "600 K": 2.53}, "notes_on_the_results": {"cautions": ["In this cell, halving or doubling the Gaussian changes the value at 100 K by 21%."]}}, "notes_on_the_results": {"caution": ["Some or all of this glass's cells have partly unmixed, into domains about as wide as a cell. So the values can depend on the cell's size, and needn't be a uniform glass's."], "remarks": ["1 of the 6 melts ended with crystallites or stacked layers, and is left out."]}, "run_times": ["r²SCAN+rVV10 relaxation, perturbation theory and Allen–Feldman sums in our DFT code (97 atoms): 348 s on 16 vCPUs (AMD EPYC)."]}